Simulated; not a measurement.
{"formula": "Fr2LiAl3F12", "space_group": "R-3m", "property": "refractive index and optical absorption", "method": {"name": "r²SCAN with spin–orbit coupling, by independent particles, with the shift that would give HSE06's gap without the coupling, and without excitons, local fields or phonons", "program": "dft", "known_error": "In our tests it missed 15 measured gaps of compounds of Tl, Pb or Bi by 0.4 eV on average, mostly too low, and eight refractive indices were 4% too high."}, "notes": ["Each transition is smeared by 0.1 eV, which limits how well an onset is placed.", "The onsets rest on HSE06's gap, which is too narrow in such halides, and leave out excitons, which lower a real edge and so take back part of that error. In our tests on five, that gap lay from 1.5 eV under the measured edge of absorption to 0.3 above it.", "The remaining notes are on the crystal's structure and ground state.", "Nearly all the compounds of Fr from which the hull is built are copies of like elements' compounds, so a missing competing phase is likelier than usual.", "The gap of a halide in r²SCAN is typically 25 to 35% too narrow, by our tests.", "With spin–orbit coupling a gap in r²SCAN is usually too narrow, so it needn't be nearer the real one than the gap without."], "values": {"refractive_index_at_long_wavelengths": 1.47, "electronic_permittivity": 2.17, "refractive_index_at_589_nm": 1.48, "birefringence_at_long_wavelengths": 0.001, "birefringence_at_589_nm": 0.001, "abbe_number": 100, "onset_of_direct_absorption_at_1_per_μm_eV": 9.15, "onset_above_band_gap_eV": 0.04, "onset_of_direct_absorption_at_10_per_μm_eV": 9.98, "direct_absorption_at_589_nm_per_μm": 0, "efficiency_of_an_ideal_solar_cell_0.5_μm_thick_by_direct_absorption_percent": 0.0}, "structure": {"cell": {"a": 6.999, "c": 17.678}, "sites": [["Fr", "6c", 0, 0, 0.3733], ["Li", "3a", 0, 0, 0], ["Al", "9d", 0.5, 0, 0.5], ["F", "18h", 0.1249, 0.8751, 0.1821], ["F", "18h", 0.1375, 0.8625, 0.9306]], "relaxed_in": "r²SCAN", "starting_structure": "a guess, made by putting other elements into another crystal's structure, with its cell estimated from like compounds, by learned potentials and a fit to DFT's volumes"}, "ground_state": {"method": "r²SCAN", "program": "dft", "energy_above_hull_meV_per_atom": 0, "magnetic_order": "none"}, "notes_on_the_results": {"notes": ["Every transition is moved up by 1.22 eV, which without the coupling would make the least direct gap 9.28 eV, as in HSE06. The coupling narrows r²SCAN's least direct gap by 0.17 eV, to 7.89 eV, which the shift makes 9.10 eV. The band gap is taken as 9.10 eV too, since the change in r²SCAN's would leave the one in HSE06 at 9.14 eV, above that direct gap.", "Some polarisation reaches 1 per μm at 9.12 eV, and at 9.24 eV all of them do, a spread of 0.12 eV. By axis, it is first reached at 9.12 eV across c and 9.24 eV along c.", "Up to 16 eV, the mean ε₂, smoothed by 0.1 eV, has peaks of 1.9 at 11.7 eV and 2.9 at 12.8 eV.", "Without the coupling, by the same functional and shift, absorption would reach 1 per μm at 9.29 eV, which is 0.02 eV above its band gap of 9.27 eV; the spread between polarisations would be 0.35 eV; the index at 589 nm would be 1.48; the Abbe number would be 107.8; a film's efficiency would be 0.0%.", "HSE06's own gap with the coupling is 8.95 eV, where this spectrum takes 9.10."]}, "run_times": {"this_property": ["r²SCAN single point (18 atoms, 50 k-points): 8 s on 4 vCPUs (AMD EPYC).", "HSE06 single point with band energies (18 atoms, 3×3×3 k-mesh, bands at 5 k-points): 16 s on 16 vCPUs (AMD EPYC).", "r²SCAN+SOC single point with band energies (18 atoms, 50 k-points, with a search for the band edges over many further k-points): 84 s on 16 vCPUs (AMD EPYC).", "r²SCAN+SOC single point with independent-particle optics (18 atoms, 4×4×4 k-mesh, 16×16×16 k-mesh for the optics, 132 empty bands): 36 min on 32 vCPUs (Intel Xeon).", "r²SCAN single point with independent-particle optics (18 atoms, 4×4×4 k-mesh, 16×16×16 k-mesh for the optics, 66 empty bands): 2.9 min on 16 vCPUs (AMD EPYC).", "r²SCAN single point with independent-particle optics (18 atoms, 4×4×4 k-mesh, 66 empty bands, k·p interpolation between the k-points): 7.5 min on 4 vCPUs (AMD EPYC).", "Together these used 21 vCPU-hours."]}}